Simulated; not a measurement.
{"formula": "NaCaAsO4", "space_group": "Pnma", "property": "surface energy and band edges", "of": {"face": "(1 0 0)", "termination": "Ca, with 2 O at 0.60 Å beneath it as cut"}, "method": {"name": "r²SCAN on a slab, with HSE06 for the band edges that are marked so", "program": "dft", "known_error": "In our tests on ten faces, ionisation energies were on average 0.4 eV off in HSE06 and 0.8 in r²SCAN, and up to 1.1 and 1.7 too low (MgO), and seven faces' affinities 0.3 and 0.4 eV off on average, and up to 0.9 and 1.2; the surface energy is untested."}, "notes": ["The band edges are the crystal's own, and leave out the face's states in the gap.", "The cut breaks 17.3 Ca–O (2.39 to 2.43 Å) bonds per nm², for the two new faces together.", "The slab is bare and stoichiometric. A learned potential (PET-OMat) chose its cut and starting positions, from which r²SCAN relaxed it, with its middle held. A reconstruction may have been missed.", "The remaining notes are on the crystal's structure and ground state.", "The gap in r²SCAN is typically 20 to 30% too narrow, by our tests."], "caution": "Some of these results are doubtful; see the notes after them.", "values": {"surface_energy_J_per_m2": 1.08, "ionisation_energy_eV": 5.3, "electron_affinity_eV": 0.78, "ionisation_energy_hse06_eV": 6.1, "electron_affinity_hse06_eV": 0.39, "gap_at_face_eV": 3.76, "filled_surface_states_above_valence_top_eV": 0.58, "empty_surface_states_below_conduction_bottom_eV": 0.18, "tensile_surface_stress_averaged_over_directions_N_per_m": -0.4, "outer_atoms_move_out_from_slab_middle_A": {"Ca": -0.33}}, "structure": {"cell": {"a": 11.475, "b": 6.64, "c": 5.22}, "sites": [["Na", "4a", 0, 0, 0], ["Ca", "4c", 0.2198, 0.25, 0.4934], ["As", "4c", 0.4028, 0.25, 0.9307], ["O", "4c", 0.0399, 0.25, 0.6868], ["O", "4c", 0.397, 0.25, 0.2522], ["O", "8d", 0.1673, 0.5503, 0.2943]], "relaxed_in": "r²SCAN", "starting_structure": "a measured one from the Crystallography Open Database", "slab": {"atoms": 56, "thickness_A": 22.9, "surface_cell": {"a": 5.22, "b": 6.64, "gamma": 90.0}}}, "ground_state": {"method": "r²SCAN", "program": "dft", "energy_above_hull_meV_per_atom": 0, "magnetic_order": "none"}, "notes_on_the_results": {"notes": ["The lowest of the face's empty states lies only 0.96 eV under the vacuum level, and so may reach well outside the face.", "The remaining notes are on the crystal's structure and ground state.", "Learned potentials relaxed some other structures of this formula and put them higher, and DFT didn't calculate them, so one may still be lower."]}, "run_times": {"this_property": ["The learned potential PET-OMat, first guess at the structure, which DFT may not use (28 atoms): 8 s on 4 vCPUs (Intel Xeon).", "The learned potential PET-OMat, screening and relaxations of candidate slabs, 3 runs (at most 128 atoms): from 1.7 min (1 face) to 14 min (13 faces) on 16 vCPUs, summing to 20 min.", "r²SCAN relaxation in a fixed cell, 7 runs (cell with vacuum): from 18 s (28 atoms, 12 k-points, 6 steps) to 90 s (84 atoms, 8 k-points, 7 steps) on 16 vCPUs, summing to 5.7 min.", "r²SCAN single point, 8 runs (cell with vacuum): from 16 s (56 atoms, 6 k-points) to 64 s (56 atoms, 8 k-points) on 16 vCPUs, summing to 5.5 min.", "r²SCAN single point, 6 runs: from 18 s (28 atoms, 32 k-points) to 47 s (28 atoms, 6 k-points, cell with vacuum) on 4 vCPUs, summing to 2.6 min.", "r²SCAN single point with band energies, 3 runs (cell with vacuum): from 46 s (56 atoms, 16 k-points, bands at 22 k-points) to 3.1 min (84 atoms, 8 k-points, bands at 18 k-points) on 16 vCPUs, summing to 5.8 min.", "r²SCAN single point with band energies, 2 runs (28 atoms, bands at 1 k-point): 9 s (18 k-points) and 10 s (16 k-points) on 4 vCPUs (AMD EPYC).", "HSE06 single point with band energies (28 atoms, 18 k-points, bands at 2 k-points): 28 s on 16 vCPUs (AMD EPYC).", "HSE06 single point, 3 runs (cell with vacuum): from 42 s (28 atoms, 6 k-points) to 84 s (56 atoms, 6 k-points) on 16 vCPUs, summing to 3.3 min.", "Together these used 11 vCPU-hours.", "These runs were for 4 cuts of its faces together."]}}